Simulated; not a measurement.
{"formula": "CaPbMgCl6", "space_group": "P-31c", "property": "relaxed structure and formation energy", "method": {"name": "r²SCAN+rVV10", "program": "dft"}, "notes": ["A learned potential took the relaxation's first steps, and DFT finished it. No distortion of lower symmetry was looked for, except any that an order of spins or orbitals brings, so the crystal may be unstable against one.", "The values with spin–orbit coupling rest on a further run, with no atom moved. All the others leave it out. In our tests on four compounds of Pb, formation energies lay 0.12 eV per atom below measured enthalpies on average without the coupling, and 0.03 below with it.", "The hull is built from a list of measured and predicted phases of these elements, in the same method. Most of those were relaxed by a learned potential and then loosely by DFT, which in a few left the potential's cell as it was.", "Without spin–orbit coupling, which lowers free atoms of Tl, Pb, Bi and Po, the cohesive energy is too high.", "The formation energy is relative to fcc Ca, fcc Pb, hcp Mg and Cl₂ molecules.", "Our list of phases has no other structure of this formula, so none was compared.", "Without spin–orbit coupling, the gap in r²SCAN+rVV10 of a halide of Tl or Pb is typically about 10% too narrow.", "With spin–orbit coupling a gap in r²SCAN+rVV10 is usually too narrow, so it needn't be nearer the real one than the gap without."], "values": {"formation_energy_eV_per_atom": -2.133, "energy_above_hull_meV_per_atom": 34, "cohesive_energy_eV_per_atom": 3.8, "band_gap_eV": 4.64, "gap_is_direct": true, "least_direct_gap_eV": 4.64, "density_g_per_cm3": 3.35, "volume_Å3_per_atom": 26.66, "magnetic_order": "none", "formation_energy_with_spin_orbit_eV_per_atom": -2.097, "band_gap_with_spin_orbit_eV": 3.64, "least_direct_gap_with_spin_orbit_eV": 3.65, "dimensions_of_bonding": 3, "is_polar": false, "nearest_neighbours_Å": {"Mg–Cl": 2.51, "Ca–Cl": 2.71, "Pb–Cl": 2.9}, "neighbours": {"Ca": "6 Cl at 2.71 Å [CaCl₆ octahedron, angles 79 to 94°]", "Pb": "6 Cl at 2.90 Å [PbCl₆ octahedron]", "Mg": "6 Cl at 2.51 Å [MgCl₆ octahedron]", "Cl": "1 Mg at 2.51 Å, 1 Ca at 2.71 Å and 1 Pb at 2.90 Å"}, "shortest_distances_of_other_pairs_Å": {"Ca–Mg": 3.9}, "lowest_mixture_of_other_formulas": [{"formula": "MgCl2", "space_group": "R-3m", "share_of_atoms": 0.333, "formation_energy_eV_per_atom": -2.229, "structure_is_from": "the Materials Project"}, {"formula": "PbCl2", "space_group": "Pnma", "share_of_atoms": 0.333, "formation_energy_eV_per_atom": -1.464, "structure_is_from": "the Materials Project"}, {"formula": "CaCl2", "space_group": "Pbca", "share_of_atoms": 0.333, "formation_energy_eV_per_atom": -2.808, "structure_is_by_analogy": true}], "energy_above_that_mixture_meV_per_atom": 34}, "structure": {"cell": {"a": 6.75, "c": 12.163}, "sites": [["Ca", "2c", "1/3", "2/3", 0.25], ["Pb", "2b", 0, 0, 0], ["Mg", "2d", "2/3", "1/3", 0.25], ["Cl", "12i", 0.0237, 0.3693, 0.6313]], "relaxed_in": "r²SCAN+rVV10", "before_relaxation": {"source": "a calculated one from the Alexandria database", "space_group": "P-31c", "cell": {"a": 6.824, "c": 12.429}, "sites": [["Ca", "2c", "1/3", "2/3", 0.25], ["Pb", "2b", 0, 0, 0], ["Mg", "2d", "2/3", "1/3", 0.25], ["Cl", "12i", 0.0234, 0.3671, 0.6331]]}}, "notes_on_the_results": {"notes": ["Through its 6 Cl, Ca shares edges with 3 Mg, and corners with 6 Pb. Through its 6 Cl, Pb shares corners with 6 Ca and 6 Mg. Through its 6 Cl, Mg shares edges with 3 Ca, and corners with 6 Pb.", "The CaCl₂ in the mixture lies 10 meV per atom below a measured form, which is in space group Pnnm (COD 1011280).", "No moments survive from a start with parallel spins.", "The band gap is direct, at Γ."], "on_the_method": {"known_error": "On compounds with a large volume per atom in our tests, it missed measured formation enthalpies by 0.06 eV per atom and volumes by 1.7% on average. Its competing phases and elements may have used any of our builds. Put on one zero, their energies agreed within 0.13 meV per atom in nine of ten, but about one magnetic run in fifty ended in another state."}}, "run_times": {"relaxation_and_ground_state": ["The learned potential PET-MAD, first guess at the structure, which DFT may not use (18 atoms): 10 s on 4 vCPUs (AMD EPYC).", "r²SCAN+rVV10 single point, 2 runs (18 atoms): 8 s (18 k-points) and 15 s (32 k-points, spin-polarised) on 4 vCPUs.", "r²SCAN+rVV10 single point (18 atoms, 108 k-points): 10 s on 16 vCPUs (Intel Xeon).", "r²SCAN+rVV10 relaxation (18 atoms, 32 k-points, 5 steps): 9 s on 16 vCPUs (Intel Xeon).", "r²SCAN+rVV10 single point with band energies (18 atoms, 32 k-points, bands at 24 k-points): 11 s on 16 vCPUs (Intel Xeon).", "r²SCAN+rVV10 single point with band energies (18 atoms, 32 k-points, bands at 9 k-points): 11 s on 4 vCPUs (AMD EPYC).", "r²SCAN+rVV10+SOC single point with band energies, 2 runs (18 atoms, 18 k-points): 12 s (with a search for the band edges over many further k-points) and 17 s (bands at 8 k-points) on 16 vCPUs (Intel Xeon).", "Together these used 19 vCPU-minutes."]}}